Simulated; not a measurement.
{"formula": "Cu3Au2Ga2", "space_group": "C2/m", "property": "Mössbauer parameters", "of": {"nucleus": "197Au"}, "method": {"name": "r²SCAN", "program": "dft", "known_error": "Those of linear gold(I) were 11 to 38% too small, and those of square-planar gold(III) up to 1.9 mm/s off, most of all where the measured one is near zero."}, "notes": ["Spin–orbit coupling is left out, which can move the gradients at and beside Au. In our tests it moved some heavy elements' by next to nothing, and Bi's in Bi₂Se₃ by over half."], "caution": "The crystal's structure or ground state is in some doubt; see the notes after the results.", "structure": {"cell": {"a": 8.821, "b": 3.528, "c": 6.459, "beta": 95.79}, "sites": [["Cu", "2a", 0, 0, 0], ["Cu", "4i", 0.2907, 0, 0.8854], ["Au", "4i", 0.1359, 0, 0.3976], ["Ga", "4i", 0.4152, 0, 0.2618]], "relaxed_in": "r²SCAN", "starting_structure": "a calculated one from the Alexandria database"}, "values": {"sites": {"Au": {"isomer_shift_mm_per_s": null, "quadrupole_splitting_mm_per_s": 1.15, "Vzz_1e21_V_per_m2": 10.0, "asymmetry": 0.69, "Vzz_axis": "along b"}}}, "ground_state": {"method": "r²SCAN", "program": "dft", "energy_above_hull_meV_per_atom": 49, "magnetic_order": "none"}, "notes_on_the_results": {"notes": ["The parameters are for atoms at rest. Velocities are for the γ ray of 77.3 keV. The splitting has the sign of eQVzz, for the ground level's tabulated quadrupole moment Q of +547 mb (Stone, IAEA, INDC(NDS)-0833, 2021).", "At Au the isomer shift comes out as +1.72 mm/s.", "By Löwdin's projections in the DFT code, Au's d orbitals hold 9.64 electrons, and dxy + dx²−y² − (dxz + dyz)/2 − dz² is −0.01, with z along the axis of Vzz. These counts move charge from anions to cations, so they compare only between sites with like neighbours, and to about 0.03 electron. A positive imbalance makes Vzz more positive, but uneven p orbitals, which aren't counted, often outweigh it.", "The isomer shift is against a source in Pt, from the density at the nucleus by a straight line that is fitted to the measured shifts of 12 sites. It misses those by nearly a fifth of their range, so the shift isn't given as a value.", "The remaining notes are on the crystal's structure and ground state.", "The crystal's relaxation moved far from the starting structure."]}, "run_times": {"this_property": ["r²SCAN single point with electric field gradients (7 atoms, 4,032 k-points): 38 s on 16 vCPUs (Intel Xeon).", "r²SCAN single point with electric field gradients on a coarser k-mesh as a check (7 atoms, 1,920 k-points): 85 s on 4 vCPUs (Intel Xeon).", "r²SCAN single point (7 atoms, 960 k-points): 17 s on 16 vCPUs (AMD EPYC).", "Together these used 20 vCPU-minutes."]}}